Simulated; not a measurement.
{"formula": "Cu2SnS3", "space_group": "Imm2", "property": "Bader charges", "method": {"name": "r²SCAN, with Bader's analysis of the density", "program": "our DFT code", "known_error": "In our tests on over 100 crystals, our DFT code's and VASP's mean charges of an element differed by 0.01 e in the median, and by about 0.3 e at most, in perchlorates, where our DFT code's match a calculation with all the electrons."}, "notes": ["A Bader charge is not an oxidation state: in a salt it's usually smaller, and in an alloy it also counts how the atoms share the space.", "Our own script averages the atoms' charges, and gives any maximum of the density on a bond between two like atoms of a non-metal or metalloid to those atoms.", "Electrons between the atoms, as in an electride, count as an atom's unless the density has a maximum there.", "The values leave out spin–orbit coupling.", "The remaining notes are on the crystal's structure and ground state.", "r²SCAN puts Cu's and Ag's filled d levels too high, so such a compound's gap is typically 0.6 to 1.1 eV too narrow, and can close."], "values": {"mean_charges_e": {"Cu": 0.54, "Sn": 1.46, "S": -0.85}, "mean_basin_volumes_Å3": {"Cu": 13.9, "Sn": 19.1, "S": 24.4}}, "structure": {"cell": {"a": 3.877, "b": 11.489, "c": 5.384}, "sites": [["Cu", "4d", 0, 0.3289, 0], ["Sn", "2a", 0, 0, 0.0295], ["S", "2b", 0, 0.5, 0.2325], ["S", "4d", 0, 0.1761, 0.2736]], "relaxed_in": "r²SCAN", "starting_structure": "a calculated one from the Alexandria database"}, "ground_state": {"method": "r²SCAN", "program": "our DFT code", "energy_above_hull_meV_per_atom": 19, "magnetic_order": "none"}, "run_times": {"this_property": ["Our DFT code, r²SCAN single point with Bader charges (6 atoms, 960 k-points): 29 s on 4 vCPUs (AMD EPYC)."]}}